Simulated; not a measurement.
{"material": "amorphous Tb₀.₆Si₀.₄O₁.₇ on 4H-SiC", "family": "amorphous insulators on GaN and silicon carbide", "design": {"channel": "4H-SiC", "host": "Tb", "guest": "Si", "share": 0.4, "nitrogen": 0}, "what": "one cell of amorphous Tb₀.₆Si₀.₄O₁.₇", "formula": "Tb24O68Si16", "method": "Quenched from the melt with the learned potential PET-MAD, which also gave the vibrations, and relaxed with its cell in r²SCAN (our DFT code). The gap with vibrations is from one snapshot, so its difference from the gap at rest is noisy. A gap is at Γ. It passes over one filled level for every 20 anions, and up to as many empty ones that are spread over fewer than ten atoms. The optical permittivity is from r²SCAN in VASP.", "check_against_measurements": {"summary": "Barriers for holes were compared with 18 photoemission values from three groups, mostly of simple oxides on GaN. A change of insulator within one group's values was 0.63 eV off, against 1.03 eV for predicting no change, but among the metal oxides alone it was hardly better than predicting no change. Barriers for electrons failed the same check (1.6 eV off, no better than no change), and oxynitrides, the interface's own dipole and the other properties are unchecked.", "properties": {"barrier for holes": {"bar": "missed, with an error in a change of 0.63 eV, where 0.5 was allowed and predicting no change gives 1.03", "least_change_taken_as_resolved": "0.65 eV"}}, "failed": {"barrier for electrons": "an error in a change of 1.63 eV, against a bar of 0.50 and 1.60 for predicting no change"}}, "known_limit": "Against 12 measured cases on GaN and SiC, ten of this method's conduction edges were within about 0.8 eV, as often high as low. MgO's was about 3 eV too low, and that of an oxide of Al and Ti 1.5 eV too high. So a change in the barrier for electrons between insulators was no better than predicting none. Where our DFT code holds a lanthanide's 4f shell in the core, it uses pslibrary's PAW files with an added f projector. That projector was set by agreement with VASP, so a repeat in VASP isn't wholly independent.", "caveats": ["The learned potential treated Tb as Y. DFT has Tb with its 4f shell in the core, so the edges leave out any 4f levels.", "By our own rule, a cell is partly crystallised if its cations' strongest Bragg peak is over half a perfect crystal's. Glassy ones have 0.15 to 0.4 of it, and some lie between.", "The hybrid's gaps of these glasses can miss those of real films by about 2 eV either way. Silica's is 9.9 eV against a measured 8.9 (Afanas'ev and Stesmans, 2000), and MgO's barriers on GaN are 2.3 eV for holes and 0.1 for electrons, against a measured 1.2 and 2.8 (Supardan and colleagues, 2019)."], "quench_ps": 13.8, "partly_crystallised": false, "density_g_cm3": 6.031, "optical_permittivity_zz": 3.235, "gap_ev": {"r2scan": 4.543, "hse06": 5.574, "dielectric_dependent_pbe0": 6.864, "dielectric_dependent_pbe0_with_vibrations": 6.493}, "cations": {"Si": {"anions_around": 4.0, "median_bond_angstrom": 1.629}, "Tb": {"anions_around": 6.958, "median_bond_angstrom": 2.358}}, "largest_force_left_ev_angstrom": 0.024, "structure_from_learned_potential": {"lattice_angstrom": [[11.385, 0.0, 0.0], [0.0, 11.385, 0.0], [0.0, 0.0, 11.385]], "sites_fractional": [["Tb", 0.8532, 0.4568, 0.8885], ["O", 0.5397, 0.6044, 0.0815], ["O", 0.0235, 0.4911, 0.5675], ["Tb", 0.538, 0.6942, 0.2467], ["Si", 0.1227, 0.8186, 0.8087], ["Tb", 0.1675, 0.3039, 0.8762], ["O", 0.9692, 0.2937, 0.9355], ["Tb", 0.0956, 0.0405, 0.3278], ["Si", 0.3656, 0.3854, 0.7214], ["O", 0.8355, 0.1526, 0.5522], ["Si", 0.4951, 0.1736, 0.4382], ["O", 0.398, 0.1549, 0.5362], ["O", 0.1397, 0.9494, 0.4941], ["Si", 0.7683, 0.8705, 0.1481], ["Si", 0.6045, 0.5102, 0.704], ["Si", 0.9105, 0.1803, 0.8707], ["Tb", 0.9941, 0.0109, 0.619], ["O", 0.4275, 0.7421, 0.4832], ["Tb", 0.233, 0.2609, 0.5133], ["O", 0.5067, 0.4077, 0.7394], ["O", 0.2744, 0.6669, 0.0046], ["O", 0.2039, 0.4106, 0.375], ["O", 0.1949, 0.1151, 0.9218], ["Tb", 0.7039, 0.2455, 0.6599], ["O", 0.0034, 0.3875, 0.2023], ["O", 0.6849, 0.9275, 0.0447], ["Si", 0.3381, 0.7411, 0.8989], ["O", 0.1596, 0.9326, 0.7332], ["O", 0.3493, 0.6644, 0.2642], ["O", 0.6347, 0.0477, 0.6928], ["O", 0.5134, 0.5054, 0.37], ["O", 0.8432, 0.7052, 0.8933], ["O", 0.205, 0.6723, 0.5314], ["O", 0.6161, 0.8464, 0.5761], ["Tb", 0.3387, 0.0505, 0.8214], ["O", 0.2913, 0.4665, 0.8158], ["O", 0.5477, 0.6271, 0.6444], ["O", 0.0256, 0.7386, 0.7384], ["O", 0.9666, 0.5348, 0.0192], ["Si", 0.664, 0.31, 0.1093], ["O", 0.628, 0.3777, 0.2356], ["O", 0.8184, 0.6937, 0.6586], ["O", 0.2411, 0.7322, 0.786], ["Tb", 0.0799, 0.0108, 0.0309], ["Tb", 0.2443, 0.2784, 0.2047], ["O", 0.0787, 0.8286, 0.9425], ["O", 0.8774, 0.3494, 0.4217], ["Tb", 0.7314, 0.0037, 0.873], ["O", 0.0727, 0.6066, 0.1978], ["Si", 0.5675, 0.9209, 0.6931], ["O", 0.4888, 0.1106, 0.9322], ["O", 0.6258, 0.2174, 0.4829], ["Si", 0.9972, 0.4012, 0.6758], ["O", 0.8992, 0.086, 0.9811], ["O", 0.8737, 0.9247, 0.486], ["Tb", 0.9568, 0.7208, 0.0665], ["O", 0.8669, 0.3558, 0.7044], ["O", 0.176, 0.4283, 0.0578], ["O", 0.2329, 0.1608, 0.3471], ["O", 0.4669, 0.855, 0.1749], ["O", 0.77, 0.1953, 0.8384], ["O", 0.6962, 0.1762, 0.1446], ["Si", 0.5549, 0.7203, 0.5366], ["O", 0.7082, 0.9117, 0.2713], ["O", 0.1115, 0.3158, 0.6772], ["O", 0.3214, 0.4392, 0.5945], ["O", 0.0447, 0.1799, 0.486], ["O", 0.3264, 0.2502, 0.7417], ["Tb", 0.8236, 0.7453, 0.482], ["Tb", 0.1706, 0.5682, 0.6857], ["Tb", 0.0198, 0.4889, 0.3726], ["Tb", 0.3828, 0.5029, 0.0097], ["O", 0.8695, 0.9033, 0.7652], ["O", 0.4452, 0.2834, 0.3563], ["Si", 0.9128, 0.2146, 0.4474], ["Tb", 0.7277, 0.0375, 0.4231], ["O", 0.4248, 0.9252, 0.6856], ["Si", 0.0607, 0.4877, 0.1153], ["O", 0.4136, 0.1643, 0.1414], ["Si", 0.8801, 0.7602, 0.7652], ["O", 0.4539, 0.6687, 0.8699], ["O", 0.6142, 0.8575, 0.8131], ["O", 0.8572, 0.589, 0.3814], ["Si", 0.4461, 0.2194, 0.0138], ["Tb", 0.3217, 0.5653, 0.421], ["O", 0.6768, 0.4424, 0.6015], ["Tb", 0.275, 0.8479, 0.568], ["O", 0.7568, 0.7282, 0.1268], ["O", 0.5352, 0.0593, 0.3606], ["O", 0.8831, 0.1376, 0.328], ["O", 0.1526, 0.9195, 0.1871], ["O", 0.339, 0.3029, 0.9781], ["O", 0.3355, 0.8776, 0.9378], ["O", 0.6755, 0.5356, 0.8249], ["Tb", 0.9033, 0.2268, 0.1395], ["O", 0.5525, 0.3197, 0.0217], ["O", 0.7787, 0.3721, 0.0579], ["O", 0.9872, 0.1271, 0.7683], ["Tb", 0.2885, 0.7981, 0.1479], ["Tb", 0.7155, 0.4687, 0.4163], ["Si", 0.4911, 0.3953, 0.2823], ["O", 0.0255, 0.4849, 0.7924], ["O", 0.9072, 0.8984, 0.135], ["O", 0.6464, 0.6763, 0.4351], ["Tb", 0.6338, 0.6989, 0.9424], ["O", 0.3914, 0.4192, 0.1881], ["O", 0.079, 0.1564, 0.158], ["Tb", 0.5476, 0.0237, 0.1692]]}, "structure_after_r2scan": {"lattice_angstrom": [[11.459, -0.082, 0.201], [-0.082, 11.396, 0.17], [0.201, 0.17, 11.289]], "sites_fractional": [["Tb", 0.8554, 0.4627, 0.8852], ["O", 0.5384, 0.6028, 0.0845], ["O", 0.0461, 0.473, 0.5658], ["Tb", 0.5357, 0.6997, 0.2463], ["Si", 0.1279, 0.8189, 0.8087], ["Tb", 0.1689, 0.3061, 0.8809], ["O", 0.9655, 0.2946, 0.9344], ["Tb", 0.0851, 0.0369, 0.3272], ["Si", 0.3673, 0.3907, 0.7184], ["O", 0.8278, 0.155, 0.555], ["Si", 0.485, 0.1653, 0.4525], ["O", 0.378, 0.1313, 0.543], ["O", 0.1413, 0.953, 0.4941], ["Si", 0.7673, 0.8733, 0.1512], ["Si", 0.6072, 0.5134, 0.6998], ["Si", 0.8949, 0.1859, 0.8811], ["Tb", 0.9942, 0.0131, 0.6186], ["O", 0.4383, 0.7499, 0.4708], ["Tb", 0.2269, 0.2585, 0.5085], ["O", 0.5075, 0.4104, 0.7333], ["O", 0.2754, 0.6699, 0.0042], ["O", 0.2037, 0.4073, 0.3685], ["O", 0.1899, 0.1149, 0.9123], ["Tb", 0.704, 0.2505, 0.669], ["O", 0.0018, 0.3875, 0.2012], ["O", 0.692, 0.9351, 0.0457], ["Si", 0.3428, 0.7452, 0.8957], ["O", 0.1607, 0.9352, 0.7299], ["O", 0.3463, 0.6669, 0.2577], ["O", 0.6479, 0.0404, 0.6884], ["O", 0.509, 0.5063, 0.3722], ["O", 0.8479, 0.6898, 0.8908], ["O", 0.214, 0.682, 0.5301], ["O", 0.6268, 0.8462, 0.571], ["Tb", 0.3414, 0.0595, 0.8093], ["O", 0.2949, 0.4701, 0.8147], ["O", 0.5493, 0.6303, 0.6407], ["O", 0.0373, 0.729, 0.7434], ["O", 0.9734, 0.5348, 0.0135], ["Si", 0.6594, 0.3159, 0.1085], ["O", 0.6214, 0.3752, 0.2392], ["O", 0.8369, 0.6823, 0.6519], ["O", 0.2483, 0.7384, 0.7842], ["Tb", 0.0716, 0.0127, 0.0304], ["Tb", 0.2416, 0.2769, 0.1994], ["O", 0.0781, 0.8286, 0.9429], ["O", 0.8698, 0.3523, 0.4195], ["Tb", 0.7504, 0.9971, 0.8635], ["O", 0.0707, 0.6057, 0.1949], ["Si", 0.5767, 0.9152, 0.6944], ["O", 0.4812, 0.1212, 0.9227], ["O", 0.6089, 0.2085, 0.5052], ["Si", 0.0077, 0.3854, 0.6773], ["O", 0.8914, 0.0917, 0.9957], ["O", 0.883, 0.9317, 0.4821], ["Tb", 0.9537, 0.7177, 0.0702], ["O", 0.8716, 0.355, 0.7054], ["O", 0.1788, 0.4328, 0.0569], ["O", 0.2274, 0.1559, 0.3451], ["O", 0.4678, 0.8604, 0.1724], ["O", 0.7552, 0.2039, 0.8568], ["O", 0.6922, 0.1829, 0.1447], ["Si", 0.5594, 0.7233, 0.5292], ["O", 0.7069, 0.9123, 0.2773], ["O", 0.1045, 0.2834, 0.684], ["O", 0.3189, 0.4404, 0.5919], ["O", 0.0356, 0.1856, 0.4771], ["O", 0.3293, 0.2558, 0.744], ["Tb", 0.8276, 0.7508, 0.4754], ["Tb", 0.1754, 0.5741, 0.6885], ["Tb", 0.0195, 0.4845, 0.3709], ["Tb", 0.3812, 0.506, 0.014], ["O", 0.8798, 0.8877, 0.7581], ["O", 0.4391, 0.2824, 0.3757], ["Si", 0.9035, 0.2167, 0.4447], ["Tb", 0.7182, 0.0336, 0.4421], ["O", 0.4365, 0.9189, 0.687], ["Si", 0.062, 0.4892, 0.1123], ["O", 0.4181, 0.1646, 0.1444], ["Si", 0.8914, 0.7464, 0.7611], ["O", 0.4575, 0.6718, 0.8692], ["O", 0.6256, 0.8514, 0.8126], ["O", 0.8649, 0.5951, 0.3774], ["Si", 0.446, 0.2225, 0.0129], ["Tb", 0.3166, 0.5642, 0.4164], ["O", 0.6832, 0.4481, 0.5978], ["Tb", 0.2842, 0.8591, 0.5614], ["O", 0.7511, 0.7314, 0.1286], ["O", 0.5316, 0.059, 0.3694], ["O", 0.8689, 0.1408, 0.3295], ["O", 0.1489, 0.9218, 0.1855], ["O", 0.3351, 0.3029, 0.9877], ["O", 0.3396, 0.8805, 0.9339], ["O", 0.6746, 0.5359, 0.8206], ["Tb", 0.8969, 0.23, 0.1439], ["O", 0.551, 0.3253, 0.0198], ["O", 0.7753, 0.3836, 0.0592], ["O", 0.9417, 0.1085, 0.7761], ["Tb", 0.2894, 0.8067, 0.1413], ["Tb", 0.7146, 0.4775, 0.4081], ["Si", 0.4864, 0.3927, 0.2914], ["O", 0.0387, 0.4692, 0.7905], ["O", 0.9074, 0.8958, 0.1394], ["O", 0.6523, 0.6767, 0.4291], ["Tb", 0.6367, 0.6935, 0.9413], ["O", 0.3911, 0.4164, 0.1955], ["O", 0.0747, 0.1585, 0.1559], ["Tb", 0.5535, 0.0288, 0.1749]]}, "run_times": ["r²SCAN and HSE06 on the channel's crystal in our DFT code (8 atoms): 8 s on 16 vCPUs (Intel Xeon).", "melt, quench and vibrations of the glass with PET-MAD, 6 runs (108 atoms): 1,714 to 2,424 s each on 4 vCPUs (AMD EPYC).", "r²SCAN relaxation of the glass in our DFT code, 6 runs (108 atoms): 284 to 584 s each on 16 vCPUs (Intel Xeon).", "levels of the glass in our DFT code, once with HSE06 and twice with dielectric-dependent PBE0, 6 runs (108 atoms): 328 to 396 s each on 16 vCPUs (Intel Xeon).", "melt and quench of the insulator on the channel with PET-MAD, 10 runs (280 atoms): 717 to 1,621 s each on 16 vCPUs (AMD EPYC, Intel Xeon).", "r²SCAN relaxation of the stack in our DFT code, 10 runs (376 atoms): 238 to 366 s each on 16 vCPUs (Intel Xeon)."]}